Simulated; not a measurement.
{"formula": "La3Pt3Ga8", "space_group": "C2/m", "property": "electric field gradients and quadrupole couplings", "method": {"name": "r²SCAN", "program": "dft", "known_error": "These runs use's own PAW data, which differ from the ground state's."}, "notes": ["The gradients are for atoms at rest. Vzz is the tensor's principal value of largest size. A coupling is the size of eQVzz/h, for the isotope's tabulated quadrupole moment Q (Stone, IAEA, INDC(NDS)-0833, 2021). A site's number counts its element's sites in the structure's order.", "Spin–orbit coupling is left out, which can move the gradients at and beside Pt. In our tests it moved some heavy elements' by next to nothing, and Bi's in Bi₂Se₃ by over half."], "caution": "Some of these results are doubtful; see the notes after them.", "structure": {"cell": {"a": 16.111, "b": 4.488, "c": 9.088, "beta": 123.42}, "sites": [["La", "2a", 0, 0, 0], ["La", "4i", 0.29, 0, 0.3016], ["Pt", "2c", 0, 0, 0.5], ["Pt", "4i", 0.3514, 0, 0.9974], ["Ga", "4i", 0.1365, 0, 0.4247], ["Ga", "4i", 0.1556, 0, 0.8738], ["Ga", "4i", 0.3471, 0, 0.7132], ["Ga", "4i", 0.4942, 0, 0.3203]], "relaxed_in": "r²SCAN", "starting_structure": "a calculated one from the Alexandria database"}, "values": {"sites": {"La1": {"Vzz_1e21_V_per_m2": 14.6, "asymmetry": 0.52, "isotope": "139La", "quadrupole_coupling_size_MHz": 72.6, "highest_NQR_line_MHz": 15.1}, "La2": {"Vzz_1e21_V_per_m2": 4.27, "asymmetry": 0.91, "isotope": "139La", "quadrupole_coupling_size_MHz": 21.3, "highest_NQR_line_MHz": 4.15}, "Pt1": {"Vzz_1e21_V_per_m2": 7.77, "asymmetry": 0.82, "Vzz_axis": "at 62° to its shortest bond (to Ga)"}, "Pt2": {"Vzz_1e21_V_per_m2": 12.7, "asymmetry": 0.78, "Vzz_axis": "towards a neighbouring Ga"}, "Ga1": {"Vzz_1e21_V_per_m2": -6.45, "asymmetry": 0.01, "isotope": "69Ga", "quadrupole_coupling_size_MHz": 26.7, "highest_NQR_line_MHz": 13.3}, "Ga2": {"Vzz_1e21_V_per_m2": 7.07, "asymmetry": 0.14, "isotope": "69Ga", "quadrupole_coupling_size_MHz": 29.2, "highest_NQR_line_MHz": 14.7}, "Ga3": {"Vzz_1e21_V_per_m2": -4.95, "asymmetry": 0.96, "isotope": "69Ga", "quadrupole_coupling_size_MHz": 20.5, "highest_NQR_line_MHz": 11.7}, "Ga4": {"Vzz_1e21_V_per_m2": -5.47, "asymmetry": 0.23, "isotope": "69Ga", "quadrupole_coupling_size_MHz": 22.6, "highest_NQR_line_MHz": 11.4}}}, "ground_state": {"method": "r²SCAN", "program": "dft", "energy_above_hull_meV_per_atom": 91, "magnetic_order": "none"}, "notes_on_the_results": {"notes": ["By Löwdin's projections in the DFT code, Pt1's d orbitals hold 8.95 electrons, and dxy + dx²−y² − (dxz + dyz)/2 − dz² is −0.01, with z along the axis of Vzz; Pt2's d orbitals hold 8.94 electrons, and dxy + dx²−y² − (dxz + dyz)/2 − dz² is −0.03, with z along the axis of Vzz. These counts move charge from anions to cations, so they compare only between sites with like neighbours, and to about 0.03 electron. A positive imbalance makes Vzz more positive, but uneven p orbitals, which aren't counted, often outweigh it.", "The gradient at Pt1 and Pt2 is what is left of large parts that cancel.", "At La1, La2, Ga1, Ga2, Ga3 and Ga4, a coarser mesh of k-points may change the gradient by up to a quarter, or by 0.04 × 10²¹ V/m² where it is small.", "We haven't compared a gradient at Pt1 and Pt2 with measurement, so the known error doesn't cover it.", "Where the asymmetry is near 1, Vzz's sign and axis say little."]}, "run_times": {"this_property": ["r²SCAN single point with electric field gradients (14 atoms, 675 k-points): 31 s on 16 vCPUs (Intel Xeon).", "r²SCAN single point with electric field gradients on a coarser k-mesh as a check (14 atoms, 324 k-points): 2.1 min on 4 vCPUs (Intel Xeon).", "r²SCAN single point (14 atoms, 324 k-points): 40 s on 16 vCPUs (Intel Xeon).", "Together these used 27 vCPU-minutes."]}}